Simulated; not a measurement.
{"material": "amorphous SiO₂/largely crystalline HfO₂ with an oxide layer of 75% Lu and 25% Rb", "family": "dipole layers between amorphous silica and largely crystalline hafnia", "design": {"dopant": "Rb", "codopant": "Lu", "share": 75}, "added_cations_1e14_per_cm2": {"Lu": 5.44, "Rb": 1.81}, "method": "Learned potentials made this structure. NEP89 quenched the two films, and PET-MAD relaxed them, and then, with every mass set to 25 u, melted the middle of the stack at 5000 K, held it at 3200 K for 4.5 ps, cooled it to 1400 K in 9 ps and then to 100 K, and relaxed it. r²SCAN at 500 eV (PAW, Γ point, dipole correction) then relaxed it for up to 12 steps, towards 0.12 eV/Å. Atoms tagged 0 stayed where the potentials put them, and those tagged 2 moved as one body. The undoped stacks' and crystalline oxides' values were calculated beforehand in the DFT code, with the same PAW files. A threshold shift is the vacuum step of a blank, which is the same stack with a layer of HfO₂, less this stack's.", "check_against_measurements": "This method missed its check: for six elements, differences between mean shifts were 0.32 V off, where 0.25 was allowed and predicting no change gives 0.44. That supports a large change's direction, and not its size. The other quantities are unchecked. No measured shift was compared for Lu. No measured shift was compared for Rb.", "limits": "There is no silicon channel, gate metal or fixed charge, and the layer was put at the interface by hand. The potentials have no explicit long-range electrostatics. PET-MAD's energies favour large dipoles more than r²SCAN's do, so it probably exaggerates differences between layers. The slab's free faces can set its gap. The melt's height is fixed by an assumed volume for each oxide, which the added thickness mostly repeats.", "note": "This is one small glass. Its step scatters from glass to glass by 0.6 to 1.2 V, depending on the layer, so only the mean of many is a prediction. A state's shares are as the DFT code divides it among the atoms, and another division would give other shares.", "zero_of_the_shifts": "The blank only adds HfO₂ to HfO₂, which should shift nothing, yet its vacuum step lies 0.26 ± 0.05 V from that of the stack with no layer, for an unknown cause. So the zero of these shifts is unsure by about that much, and those from the blank were mostly more negative than the measured ones.", "threshold_shift_of_all_cells_V": {"mean": -0.663, "standard_error": 0.092, "cells": 127, "mean_from_the_stack_with_no_layer": -0.401}, "r2SCAN": {"vacuum_step_hafnia_less_silica_eV": 2.405, "slab_gap_eV": 1.82, "highest_filled_state_shares": {"Si": 0.0, "O": 0.93, "Hf": 0.07, "Lu": 0.0, "Rb": 0.0}, "lowest_empty_state_shares": {"Si": 0.33, "O": 0.62, "Hf": 0.0, "Lu": 0.0, "Rb": 0.05}, "threshold_shift_V": -4.188, "largest_force_left_eV_per_angstrom": 0.106, "dopants": {"Lu": {"effective_coordination_number": 5.47, "oxygen_bond_angstrom": 2.23, "share_of_its_oxygens_on_Si": 0.38, "share_of_its_oxygens_on_Hf": 0.75}, "Rb": {"effective_coordination_number": 5.76, "oxygen_bond_angstrom": 3.036, "share_of_its_oxygens_on_Si": 0.85, "share_of_its_oxygens_on_Hf": 0.23}}, "Si_O_Si_bridges": 43, "oxygens_on_one_Si": 10, "O_O_bonds": 0}, "structure_from_the_learned_potentials": {"cell_angstrom": [10.5, 10.5, 29.0], "elements": "Si Si Si O O Si O Si O O O O O Si O Si O Si O O O Si O O Si O O O O O Si Si Si O Si Si O Si O O O O Si O Si O O O O O Si Si O O O Si Si O O O Si O O Si O O O O O O O O O O Hf O Hf Hf Hf O O Hf O O O O O O Hf Hf O Hf Hf O O Hf Hf O O Hf Hf Hf O O O Hf O Hf O Hf Hf O O O O O Hf O O Hf O O O O O O O O O O Hf O O O O O Hf O O Hf O O O Hf Lu Lu Lu Lu O O O O O Lu O O Rb Lu O O Rb O", "tags": "011111111000010101011101111100100011001111100111110000000001000010010111211122221121122112212122121221212111221211121122111121211211222121222221111111111111111111", "positions_angstrom": [[6.223, 4.49, 6.564], [6.626, 4.69, 9.51], [8.384, 2.65, 10.425], [4.442, 5.179, 13.426], [9.075, 5.778, 17.965], [1.63, 5.886, 10.472], [1.156, 4.877, 9.262], [3.223, 1.766, 14.211], [4.683, 1.665, 14.862], [4.187, 0.811, 5.914], [7.568, 8.087, 6.016], [6.368, 3.982, 8.092], [7.666, 4.291, 5.817], [7.091, 7.764, 12.702], [9.73, 7.758, 7.497], [5.795, 5.603, 14.254], [4.166, 2.169, 8.108], [7.442, 0.846, 12.307], [9.373, 4.705, 7.751], [7.954, 0.381, 13.726], [4.162, 3.212, 11.636], [4.491, 1.63, 11.818], [4.89, 8.663, 6.369], [2.067, 1.128, 15.093], [9.095, 8.338, 14.779], [7.811, 5.829, 9.445], [5.488, 5.804, 9.922], [7.258, 10.482, 10.916], [3.679, 10.112, 8.208], [10.27, 10.38, 7.224], [7.511, 0.176, 9.324], [9.988, 9.17, 8.238], [6.169, 7.696, 6.825], [6.127, 0.39, 8.389], [6.687, 6.981, 9.775], [3.392, 4.253, 12.641], [9.416, 6.224, 5.467], [9.2, 7.764, 5.962], [9.698, 3.529, 10.144], [2.286, 5.08, 11.736], [3.35, 0.969, 12.77], [9.575, 6.897, 15.356], [1.427, 8.284, 10.364], [8.571, 9.499, 8.915], [10.389, 3.931, 8.764], [7.045, 7.807, 11.058], [8.296, 1.603, 9.196], [8.536, 2.006, 11.88], [2.584, 7.113, 9.865], [7.961, 9.063, 15.718], [9.216, 4.729, 6.121], [3.746, 9.859, 6.587], [6.428, 7.874, 8.448], [5.076, 3.48, 5.959], [2.205, 9.547, 6.047], [0.645, 10.102, 5.891], [0.906, 2.618, 6.222], [0.977, 9.071, 8.858], [0.717, 1.18, 5.419], [7.019, 3.522, 10.531], [3.995, 2.358, 6.488], [5.842, 6.102, 6.526], [2.51, 2.918, 6.096], [4.596, 0.791, 8.87], [4.4, 0.857, 10.424], [0.59, 2.769, 7.842], [10.373, 3.712, 5.545], [1.729, 9.115, 11.673], [10.183, 8.895, 5.196], [6.82, 6.181, 13.116], [0.421, 6.964, 10.781], [6.058, 8.82, 13.228], [9.379, 4.752, 21.982], [2.697, 3.298, 13.782], [3.932, 4.856, 18.399], [0.438, 2.41, 18.235], [0.63, 0.617, 22.275], [5.879, 8.525, 23.372], [2.375, 3.278, 23.374], [5.879, 9.999, 21.982], [4.091, 6.306, 20.083], [9.521, 1.409, 19.44], [5.878, 2.026, 21.789], [10.3, 9.489, 14.78], [3.063, 8.786, 18.367], [4.127, 1.982, 23.747], [0.629, 1.987, 23.747], [4.259, 3.344, 19.731], [7.119, 10.178, 18.044], [9.379, 3.28, 23.374], [2.38, 10.002, 21.988], [9.42, 7.374, 19.537], [5.876, 3.277, 23.374], [6.106, 4.192, 17.983], [0.629, 7.235, 23.748], [9.382, 8.529, 23.376], [4.146, 10.449, 18.427], [2.379, 2.029, 21.789], [2.006, 4.12, 19.039], [4.128, 0.615, 22.274], [4.126, 5.863, 22.267], [9.043, 0.589, 15.616], [5.882, 7.275, 21.785], [5.432, 9.566, 16.913], [7.625, 1.982, 23.745], [1.563, 2.598, 16.57], [0.412, 7.601, 17.993], [10.372, 4.403, 18.661], [7.63, 7.232, 23.741], [0.628, 5.868, 22.271], [5.965, 7.433, 19.702], [0.625, 4.429, 23.8], [0.478, 8.536, 20.179], [9.096, 0.334, 17.721], [7.824, 8.336, 18.674], [4.127, 4.423, 23.795], [0.81, 6.54, 16.419], [0.419, 5.869, 20.048], [9.385, 2.031, 21.79], [2.38, 8.527, 23.374], [0.787, 0.947, 20.225], [2.63, 6.329, 17.625], [10.249, 2.109, 15.602], [7.653, 0.747, 19.97], [7.627, 4.424, 23.796], [7.596, 6.268, 20.18], [9.381, 10.002, 21.987], [5.394, 6.666, 17.931], [8.605, 8.052, 13.241], [5.878, 4.749, 21.982], [2.423, 2.233, 19.702], [8.768, 3.263, 19.305], [4.13, 7.23, 23.741], [2.378, 7.278, 21.787], [9.389, 7.281, 21.788], [5.745, 1.372, 18.21], [7.628, 5.864, 22.27], [7.158, 1.106, 16.129], [2.376, 4.751, 21.985], [7.628, 0.613, 22.274], [4.131, 9.672, 23.799], [7.627, 9.674, 23.8], [0.631, 9.677, 23.804], [1.984, 7.504, 19.477], [5.639, 2.755, 16.409], [1.947, 9.317, 13.946], [5.847, 10.142, 14.85], [6.338, 2.758, 19.717], [0.667, 4.518, 16.655], [5.642, 9.362, 19.416], [1.987, 7.502, 15.16], [2.736, 1.34, 17.856], [3.563, 3.636, 16.729], [3.936, 7.827, 16.381], [6.556, 4.44, 15.152], [5.944, 1.462, 12.493], [2.527, 6.458, 7.135], [7.092, 5.828, 16.994], [3.856, 0.758, 20.196], [3.794, 9.373, 14.86], [9.354, 4.382, 13.776], [5.536, 6.72, 15.379]]}, "structure_after_r2SCAN": {"cell_angstrom": [10.5, 10.5, 29.0], "elements": "Si Si Si O O Si O Si O O O O O Si O Si O Si O O O Si O O Si O O O O O Si Si Si O Si Si O Si O O O O Si O Si O O O O O Si Si O O O Si Si O O O Si O O Si O O O O O O O O O O Hf O Hf Hf Hf O O Hf O O O O O O Hf Hf O Hf Hf O O Hf Hf O O Hf Hf Hf O O O Hf O Hf O Hf Hf O O O O O Hf O O Hf O O O O O O O O O O Hf O O O O O Hf O O Hf O O O Hf Lu Lu Lu Lu O O O O O Lu O O Rb Lu O O Rb O", "tags": "011111111000010101011101111100100011001111100111110000000001000010010111211122221121122112212122121221212111221211121122111121211211222121222221111111111111111111", "positions_angstrom": [[6.223, 4.49, 6.564], [6.583, 4.686, 9.518], [8.358, 2.632, 10.458], [3.941, 5.265, 13.378], [8.251, 5.82, 17.885], [1.388, 5.958, 10.468], [1.098, 4.95, 9.198], [2.678, 1.774, 14.07], [4.112, 1.668, 14.773], [4.187, 0.811, 5.914], [7.568, 8.087, 6.016], [6.368, 3.982, 8.092], [7.666, 4.291, 5.817], [6.569, 7.887, 12.674], [9.73, 7.758, 7.497], [5.239, 5.741, 14.242], [4.166, 2.169, 8.108], [7.152, 0.926, 12.31], [9.373, 4.705, 7.751], [7.48, 0.459, 13.762], [3.822, 3.312, 11.558], [4.209, 1.74, 11.77], [4.89, 8.663, 6.369], [1.443, 1.166, 14.866], [8.456, 8.363, 14.762], [7.733, 5.86, 9.539], [5.374, 5.762, 9.81], [7.102, 10.519, 10.919], [3.679, 10.112, 8.208], [10.27, 10.38, 7.224], [7.488, 0.165, 9.357], [9.988, 9.17, 8.238], [6.169, 7.696, 6.825], [6.127, 0.39, 8.389], [6.544, 6.97, 9.782], [2.979, 4.274, 12.59], [9.416, 6.224, 5.467], [9.2, 7.764, 5.962], [9.678, 3.506, 10.132], [1.86, 5.099, 11.731], [3.005, 1.06, 12.608], [8.876, 6.889, 15.263], [1.249, 8.336, 10.402], [8.571, 9.499, 8.915], [10.389, 3.931, 8.764], [6.663, 7.877, 11.033], [8.296, 1.578, 9.229], [8.385, 1.984, 11.915], [2.444, 7.171, 10.035], [7.246, 9.048, 15.618], [9.216, 4.729, 6.121], [3.746, 9.859, 6.587], [6.428, 7.874, 8.448], [5.076, 3.48, 5.959], [2.205, 9.547, 6.047], [0.645, 10.102, 5.891], [0.906, 2.618, 6.222], [0.977, 9.071, 8.858], [0.717, 1.18, 5.419], [6.991, 3.517, 10.516], [3.995, 2.358, 6.488], [5.842, 6.102, 6.526], [2.51, 2.918, 6.096], [4.596, 0.791, 8.87], [4.27, 0.918, 10.388], [0.59, 2.769, 7.842], [10.373, 3.712, 5.545], [1.339, 9.205, 11.701], [10.183, 8.895, 5.196], [6.282, 6.319, 13.117], [0.169, 7.04, 10.634], [5.501, 8.966, 13.066], [8.462, 4.814, 21.903], [2.219, 3.313, 13.645], [3.105, 4.883, 18.328], [-0.434, 2.45, 18.131], [-0.287, 0.679, 22.196], [4.962, 8.587, 23.293], [1.458, 3.341, 23.295], [4.962, 10.061, 21.904], [3.182, 6.361, 20.001], [8.668, 1.496, 19.394], [4.961, 2.089, 21.71], [9.659, 9.495, 14.894], [2.23, 8.824, 18.274], [3.21, 2.044, 23.668], [-0.288, 2.049, 23.668], [3.379, 3.394, 19.682], [6.292, 10.239, 18.066], [8.462, 3.343, 23.295], [1.463, 10.064, 21.909], [8.552, 7.398, 19.451], [4.959, 3.34, 23.295], [5.26, 4.261, 17.952], [-0.288, 7.297, 23.669], [8.465, 8.592, 23.297], [3.305, 10.496, 18.354], [1.462, 2.091, 21.71], [1.165, 4.124, 18.86], [3.211, 0.677, 22.195], [3.209, 5.926, 22.188], [8.377, 0.553, 15.702], [4.965, 7.338, 21.706], [4.65, 9.604, 16.881], [6.708, 2.044, 23.666], [0.822, 2.634, 16.518], [-0.408, 7.601, 17.894], [9.539, 4.445, 18.55], [6.713, 7.294, 23.662], [-0.289, 5.93, 22.192], [5.058, 7.496, 19.648], [-0.292, 4.491, 23.722], [-0.41, 8.569, 20.076], [8.311, 0.288, 17.764], [6.932, 8.334, 18.558], [3.21, 4.485, 23.716], [0.109, 6.565, 16.336], [-0.443, 5.897, 19.959], [8.468, 2.093, 21.712], [1.462, 8.59, 23.295], [-0.088, 1.011, 20.152], [1.833, 6.353, 17.531], [9.58, 2.058, 15.539], [6.768, 0.838, 19.896], [6.71, 4.487, 23.718], [6.678, 6.313, 20.076], [8.464, 10.064, 21.908], [4.498, 6.715, 17.871], [8.078, 8.201, 13.175], [4.961, 4.811, 21.903], [1.554, 2.262, 19.637], [7.929, 3.346, 19.216], [3.213, 7.292, 23.662], [1.46, 7.341, 21.708], [8.472, 7.343, 21.709], [4.868, 1.45, 18.132], [6.71, 5.926, 22.191], [6.454, 1.106, 16.139], [1.458, 4.813, 21.906], [6.711, 0.676, 22.195], [3.214, 9.734, 23.72], [6.71, 9.736, 23.721], [-0.286, 9.739, 23.725], [1.118, 7.553, 19.399], [4.93, 2.799, 16.371], [1.293, 9.393, 13.984], [5.211, 10.119, 14.833], [5.46, 2.827, 19.675], [-0.124, 4.546, 16.517], [4.794, 9.436, 19.381], [1.306, 7.546, 15.1], [1.87, 1.35, 17.769], [2.815, 3.631, 16.626], [3.205, 7.861, 16.355], [5.926, 4.562, 15.16], [5.7, 1.666, 12.375], [2.725, 6.488, 7.383], [6.281, 5.938, 17.036], [2.957, 0.788, 20.11], [3.166, 9.39, 14.769], [8.614, 4.264, 14.03], [4.904, 6.873, 15.322]]}, "run_times": ["melt and quench of 2 cells with the learned potential PET-MAD, 64 runs (162 atoms): 2,003 to 5,338 s each on 4 vCPUs (AMD EPYC, Intel Xeon).", "r²SCAN relaxation, 128 runs (162 atoms): 145 to 901 s each on 16 vCPUs (AMD EPYC, Intel Xeon).", "HSE06 single point, 4 runs (162 atoms): 586 to 920 s each on 16 vCPUs (AMD EPYC, Intel Xeon)."]}